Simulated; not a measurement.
{"formula": "NbNiTe2", "space_group": "Pmna", "property": "relaxed structure and formation energy", "method": {"name": "r²SCAN+rVV10", "program": "dft", "known_error": "On layered crystals in our tests, it missed measured formation enthalpies by 0.08 eV per atom and volumes by 1.9% on average. Its competing phases and elements may have used any of our builds. Put on one zero, their energies agreed within 0.13 meV per atom in nine of ten, but about one magnetic run in fifty ended in another state."}, "notes": ["A learned potential took the relaxation's first steps, and DFT finished it. No distortion of lower symmetry was looked for, except any that an order of spins or orbitals brings, so the crystal may be unstable against one.", "The values with spin–orbit coupling rest on a further run, with no atom moved. All the others leave it out.", "The hull is built from a list of measured and predicted phases of these elements, in the same method. Most of those were relaxed by a learned potential and then loosely by DFT, which in a few left the potential's cell as it was.", "In our tests the cohesive energies of 22 transition metals missed by 0.4 eV per atom on average, and a compound carries its elements' errors in proportion.", "The states at the Fermi level are averaged over about 0.1 eV.", "A label such as Te1 counts that element's sites, in the structure's order.", "The formation energy is relative to ferromagnetic fcc Ni, bcc Nb and trigonal Te.", "The relaxed crystal is itself among the listed phases, one from the Materials Project."], "structure": {"cell": {"a": 7.93, "b": 7.315, "c": 6.278}, "sites": [["Ni", "4h", 0, 0.1189, 0.143], ["Nb", "4e", 0.2945, 0, 0], ["Te", "4g", 0.25, 0.3175, 0.25], ["Te", "4h", 0, 0.221, 0.7508]], "relaxed_in": "r²SCAN+rVV10", "before_relaxation": {"source": "a calculated one from the Materials Project", "space_group": "Pmna", "cell": {"a": 7.983, "b": 7.502, "c": 6.339}, "sites": [["Ni", "4h", 0, 0.1165, 0.142], ["Nb", "4e", 0.295, 0, 0], ["Te", "4g", 0.25, 0.309, 0.25], ["Te", "4h", 0, 0.2153, 0.7506]]}}, "values": {"formation_energy_eV_per_atom": -0.493, "energy_above_hull_meV_per_atom": 0, "cohesive_energy_eV_per_atom": 4.67, "band_gap_eV": 0.0, "states_at_fermi_level_per_eV_per_atom": 0.49, "unenhanced_sommerfeld_coefficient_mJ_per_K2_per_mol_of_atoms": 1.15, "density_g_per_cm3": 7.42, "volume_Å3_per_atom": 22.76, "magnetic_order": "none", "formation_energy_with_spin_orbit_eV_per_atom": -0.487, "band_gap_with_spin_orbit_eV": 0.0, "states_at_fermi_level_with_spin_orbit_per_eV_per_atom": 0.47, "dimensions_of_bonding": 2, "is_polar": false, "nearest_neighbours_Å": {"Ni–Ni": 2.5, "Ni–Te": 2.55, "Ni–Nb": 2.65}, "neighbours": {"Ni": "1 Ni at 2.50 Å, 4 Te (2 at 2.55 and 2 at 2.57 Å) and 4 Nb (2 at 2.65 and 2 at 2.90 Å)", "Nb": "4 Ni (2 at 2.65 and 2 at 2.90 Å), 6 Te (2 at 2.78, 2 at 2.83 and 2 at 3.24 Å) and 3 Nb (2 at 3.22 and 1 at 3.26 Å) [NbTe₆ octahedron, uneven bonds, angles 77 to 108°]", "Te1": "2 Ni at 2.55 Å (110° apart) and 2 Nb at 2.83 Å", "Te2": "2 Ni at 2.57 Å and 4 Nb (2 at 2.78 and 2 at 3.24 Å)"}, "lowest_mixture_of_other_formulas": [{"formula": "NbNi2Te3", "space_group": "P2_1/m", "share_of_atoms": 0.5, "formation_energy_eV_per_atom": -0.421, "structure_is_by_analogy": true}, {"formula": "Nb3Te4", "space_group": "P6_3/m", "share_of_atoms": 0.292, "formation_energy_eV_per_atom": -0.561, "structure_is_from": "the Materials Project"}, {"formula": "NbNi2Te2", "space_group": "Pnma", "share_of_atoms": 0.208, "formation_energy_eV_per_atom": -0.401, "structure_is_by_analogy": true}], "energy_above_that_mixture_meV_per_atom": -35}, "notes_on_the_results": {"notes": ["Through its 4 Te, Ni shares faces with 2 Nb, edges with 1 Ni and 2 Nb, and corners with 2 Ni (Ni–Te–Ni 110°) and 2 Nb. Through its 6 Te, Nb shares faces with 2 Ni and 2 Nb, edges with 2 Ni and 2 Nb, and corners with 2 Ni and 4 Nb (Nb–Te–Nb 114°).", "The strongest bonds, judged by their lengths, form layers, and the shortest contact between those is Te–Te at 3.91 Å.", "Another structure of this formula, one built by analogy with a form of CoNbTe₂, in space group P2_1/c, lies 1 meV per atom below the crystal, which counts as a tie, and has nearly the same volume.", "No lower state came from starting with parallel or opposed spins."]}, "run_times": {"relaxation_and_ground_state": ["The learned potential PET-OMat, first guess at the structure, which DFT may not use (16 atoms): 15 s on 4 vCPUs (AMD EPYC).", "r²SCAN+rVV10 single point, 15 runs: from 23 s (16 atoms, 96 k-points, light settings) to 2.6 min (32 atoms, 4×4×4 k-mesh, spin-polarised, light settings) on 4 vCPUs, summing to 17 min.", "r²SCAN+rVV10 single point (16 atoms, 128 k-points, light settings): 8 s on 16 vCPUs (AMD EPYC).", "r²SCAN+rVV10 relaxation (16 atoms, 120 k-points, 7 steps): 13 s on 16 vCPUs (Intel Xeon 6975P-C).", "r²SCAN+rVV10 relaxation (16 atoms, 240 k-points, 4 steps): 4 s on one H100 GPU.", "r²SCAN+rVV10 single point with band energies (16 atoms, 120 k-points, bands at 142 k-points): 2.4 min on 4 vCPUs (Intel Xeon Platinum 8375C).", "r²SCAN+rVV10 single point with density of states (16 atoms, 54 k-points, 432-point k-mesh for the density of states): 44 s on 4 vCPUs (Intel Xeon 6975P-C).", "r²SCAN+rVV10+SOC single point with density of states (16 atoms, 54 k-points, 432-point k-mesh for the density of states): 5 s on one H100 GPU.", "Together these used 86 vCPU-minutes and 9 s of an H100."]}}